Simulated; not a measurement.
{"property": "core-level binding energies and their shifts (XPS)", "surface": "bare θ-TaN(0001), ending in Ta", "species": "The face's own top atoms, with nothing added.", "structure_from": "r²SCAN+rVV10 in our DFT code relaxed it.", "series": ["Core levels of the bare close-packed faces of TiN, TaN and WC, changing the compound"], "slab": "The slab was cut from the bulk crystal, with 7 atomic layers, and Ta outermost on both sides. The lowest 3 are held at the bulk's places. Here its cell has 48 Ta and 36 N in all, on 0.89 nm². θ-TaN has the structure of WC, and isn't the usual hexagonal phase, ε. Barrier films are mostly cubic or amorphous. The clean face is metastable, as a rearranged form of a slab of 84 atoms lies about 2.9 eV lower in r²SCAN+rVV10.", "definition": "A binding energy is the energy that takes one electron out of that atom's core shell, with the other electrons relaxed and the nuclei held, as in the main line of an X-ray photoelectron spectrum (XPS). It counts from the Fermi level. For a shift from a gas, the clean face's work function is added. A shift is this line less the other, so that a positive one is a higher binding energy. Its initial-state part is the change in the depth of the shell's Kohn–Sham level without a hole, and its final-state part is the rest, which is negative where the hole is better screened. Satellites, multiplets and vibrations are left out.", "method": "Plane-wave PAW DFT in VASP 6.6.1, in r²SCAN, RPBE and PBEsol, all on that one structure, with a cutoff of 450 eV, real-space projectors, Gaussian smearing of 0.15 eV, a shifted 3×3 mesh, and the Coulomb kernel cut off across the vacuum. The PAW files are Ta_pv and N_GW. Each energy is the difference of two self-consistent total energies, with and without the hole (ΔSCF). The hole is spherical and has no spin, and the rest of the core is frozen. The runs have no spin. The electron goes to the Fermi level. Our own classical correction, for a charge and its mirror image with the calculated dipole, takes out the repulsion of the hole's periodic images. Charges are Bader's, from critic2, and count the hole's own. They're only a rough guide to a shift, since a hole makes its atom's basin swell, and the border between two atoms of one element moves easily. A bond here is a distance within about 0.4 Å of the sum of two covalent radii.", "scale": "The calculation gives only differences, so each functional is made to match one measured line of each element, which no shift depends on: Ta 4f7/2 at 21.6 eV from the Fermi level in tantalum (as given by the X-Ray Data Booklet); N 1s at 405.52 eV in NH3 gas (as given by Jana and Herbert, 2023).", "known_errors": "Our lab check was on faces of metals, clean and with atoms or small molecules. r²SCAN missed 19 measured shifts of the substrate's own top atoms by 0.07 eV on average, or 20% of their mean size (RPBE by 0.06 eV and PBEsol by 0.06 eV), and by 0.1 at most, and had the right sign in 15 of the 15 of 0.2 eV or more. It missed 34 binding energies by 0.20 eV on average, or 0.05% (RPBE by 0.26 eV and PBEsol by 0.27 eV), and by 0.7 at most. In a change of those from one species or surface to another it missed by 0.29 eV, or 23% of the changes' mean size. That met our own marks. It had no case like this one, with such a species on this sort of substrate, so these values' errors may be larger. The scale of Ta is set in a metallic crystal, and carries over to other materials less well. On such scales r²SCAN's binding energies of gases were off from measurements by -0.1 to +0.1 eV for Sn, -1.2 to -0.3 eV for Ti, -1.1 to -0.3 eV for Cr, +0.3 to +0.4 eV for Fe and +0.2 to +0.9 eV for Co (at most 0.3%), and no other element was tested. A distance between such a line and another element's has that error too, and shifts between like compounds should be surer. On the molecules by which we chose the PAW files, r²SCAN's shifts differed on average from those of all-electron PySCF, whose whole core relaxes, by 0.19 eV for Ta (6%; 3 molecules; 0.07 eV in the final-state part alone) and 0.04 eV for N (1%; 8 molecules; 0.02 eV in the final-state part alone). In tests on Al, Cu or Ru, a line moved by 0.02 eV on average and 0.07 at most with the holes twice as far apart, at the same coverage (6 holes, in PBEsol); by 0.01 eV on average and 0.02 at most with a finer k-mesh (6 holes, in PBEsol); by 0.04 eV on average and 0.14 at most with a cutoff of 600 eV and exact projectors (6 holes, in r²SCAN). At the top of a tall species the holes' distance moved one by 0.11 eV. No thicker slab of a metal was tested. A line also depends on its structure: bonds 0.02 Å shorter moved one molecule's Hf 4f by 0.22 eV.", "substrate": {"about": "Its own lines are of a hole in a supercell of 128 atoms of the bulk crystal, at the slab's calculated lattice. The scales' crystals have lattices of their own, so even a pure metal's line can differ a little from the one that sets its scale.", "binding_energy_eV": {"Ta 4f7/2": {"r²SCAN": 23.52, "RPBE": 23.37, "PBEsol": 23.3}, "N 1s": {"r²SCAN": 397.9, "RPBE": 398.02, "PBEsol": 398.23}}, "clean_face's_work_function_eV": {"r²SCAN": 5.14, "RPBE": 4.93, "PBEsol": 5.16}}, "lines": [{"line": "Ta 4f7/2", "atom": "Ta1", "which_is": "Ta bonded to 3 N", "atoms_like_it_with_itself": 12, "bond_lengths_ang": {"N": [2.24, 2.24, 2.24]}, "height_over_the_clean_face's_outermost_heavy_atom_ang": 0.0, "binding_energy_eV": {"r²SCAN": 22.6, "RPBE": 22.57, "PBEsol": 22.58}, "shifts": [{"from": "the substrate's own line", "eV": {"r²SCAN": -0.92, "RPBE": -0.8, "PBEsol": -0.73}, "initial-state_part_in_r²SCAN_eV": -0.41, "final-state_part_in_r²SCAN_eV": -0.51}], "in_r²SCAN": {"bader_charge_without_and_with_the_hole_e": [0.76, 0.09], "correction_for_the_hole's_images_already_included_eV": 0.0}}, {"line": "N 1s", "atom": "N2", "which_is": "N bonded to 6 Ta", "atoms_like_it_with_itself": 12, "bond_lengths_ang": {"Ta": [2.2, 2.2, 2.2, 2.24, 2.24, 2.24]}, "height_over_the_clean_face's_outermost_heavy_atom_ang": -1.5, "binding_energy_eV": {"r²SCAN": 397.59, "RPBE": 397.8, "PBEsol": 398.04}, "shifts": [{"from": "the substrate's own line", "eV": {"r²SCAN": -0.31, "RPBE": -0.22, "PBEsol": -0.18}, "initial-state_part_in_r²SCAN_eV": -0.1, "final-state_part_in_r²SCAN_eV": -0.21}], "in_r²SCAN": {"bader_charge_without_and_with_the_hole_e": [-1.59, -1.35], "correction_for_the_hole's_images_already_included_eV": 0.0}}, {"line": "Ta 4f7/2", "atom": "Ta3", "which_is": "Ta bonded to 6 N", "atoms_like_it_with_itself": 12, "bond_lengths_ang": {"N": [2.2, 2.2, 2.2, 2.22, 2.23, 2.23]}, "height_over_the_clean_face's_outermost_heavy_atom_ang": -2.9, "binding_energy_eV": {"r²SCAN": 23.29, "RPBE": 23.2, "PBEsol": 23.17}, "shifts": [{"from": "the substrate's own line", "eV": {"r²SCAN": -0.23, "RPBE": -0.16, "PBEsol": -0.13}, "initial-state_part_in_r²SCAN_eV": -0.16, "final-state_part_in_r²SCAN_eV": -0.07}], "in_r²SCAN": {"bader_charge_without_and_with_the_hole_e": [1.64, 1.11], "correction_for_the_hole's_images_already_included_eV": 0.0}}], "agreement_of_the_functionals": {"shifts_whose_sign_they_agree_on": 3, "shifts_whose_sign_they_disagree_on": 0, "their_mean_span": "0.14 eV, or 29% of the shifts' mean size"}, "structure": {"about": "In Å, with z along the outward normal. The atoms with lines are numbered, and the slab's nearest atoms follow.", "cell_ang": [[10.15, 0.0, 0.0], [-5.075, 8.79, 0.0], [0.0, 0.0, 19.0]], "atoms": ["Ta1 0.00 0.00 0.00", "N2 0.85 1.46 -1.47", "Ta3 0.00 0.00 -2.88", "Ta 0.00 2.93 -2.88", "Ta 2.54 1.47 -2.88", "N -1.69 0.00 -1.47", "N 0.85 -1.46 -1.47", "N -1.69 0.00 -4.32", "N 0.85 -1.46 -4.32", "N 0.85 1.46 -4.32", "Ta 0.00 2.93 0.00", "Ta 2.54 1.47 0.00", "Ta 0.00 0.00 -5.77", "Ta -2.54 -1.47 -2.88", "Ta -2.54 1.46 -2.88", "Ta 0.00 -2.93 -2.88", "Ta 2.54 -1.46 -2.88", "N -1.69 2.93 -1.47", "N 0.85 4.40 -1.47", "N 3.38 0.00 -1.47", "N 3.38 2.93 -1.47", "Ta -2.54 -1.46 0.00", "Ta -2.54 1.46 0.00", "Ta 0.00 -2.93 0.00", "Ta 2.54 -1.46 0.00"]}, "run_times": ["the ground state of a slab in VASP, in PBEsol and then RPBE and then r²SCAN (84 atoms): 3,141 s on 16 vCPUs (Intel Xeon).", "a core hole of a slab in VASP, in PBEsol and then RPBE and then r²SCAN, 3 runs (84 atoms): 1,123 to 2,534 s each on 16 vCPUs (AMD EPYC).", "the ground state of a crystal in VASP, in PBEsol and then RPBE and then r²SCAN (128 atoms): 3,608 s on 16 vCPUs (Intel Xeon).", "a core hole of a crystal in VASP, in PBEsol and then RPBE and then r²SCAN, 2 runs (128 atoms): 4,947 to 5,407 s each on 16 vCPUs (AMD EPYC, Intel Xeon)."]}